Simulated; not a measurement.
{"formula": "C3H9AlCl2OSi", "space_group": "P2_1/c", "property": "Bader charges", "method": {"name": "r²SCAN+rVV10, with Bader's analysis of the density", "program": "our DFT code", "known_error": "In our tests on over 100 crystals, our DFT code's and VASP's mean charges of an element differed by 0.01 e in the median, and by about 0.3 e at most, in perchlorates, where our DFT code's match a calculation with all the electrons."}, "notes": ["A Bader charge is not an oxidation state: in a salt it's usually smaller, and in an alloy it also counts how the atoms share the space.", "Our own script averages the atoms' charges, and gives any maximum of the density on a bond between two like atoms of a non-metal or metalloid to those atoms.", "The remaining notes are on the crystal's structure and ground state.", "In a crystal of molecules, the gap in r²SCAN+rVV10 was typically 35 to 45% narrower than by G₀W₀ in our tests."], "values": {"mean_charges_e": {"Al": 2.51, "H": 0.04, "Si": 3.02, "C": -0.84, "O": -1.73, "Cl": -0.82}, "mean_basin_volumes_Å3": {"Al": 4.1, "H": 7.4, "Si": 4.2, "C": 15.0, "O": 16.5, "Cl": 36.7}}, "structure": {"cell": {"a": 6.713, "b": 9.236, "c": 14.397, "beta": 105.31}, "sites": [["Al", "4e", 0.0321, 0.0617, 0.4216], ["H", "4e", 0.0404, 0.0274, 0.1494], ["H", "4e", 0.0998, 0.6051, 0.4609], ["H", "4e", 0.1284, 0.6742, 0.3502], ["H", "4e", 0.1895, 0.1178, 0.7672], ["H", "4e", 0.3072, 0.1361, -0.0137], ["H", "4e", 0.3909, 0.2456, 0.7901], ["H", "4e", 0.4216, 0.0791, 0.735], ["H", "4e", 0.4602, 0.0794, 0.0993], ["H", "4e", 0.5069, 0.2497, 0.053], ["Si", "4e", 0.1989, 0.2447, 0.6182], ["C", "4e", 0.0181, 0.6293, 0.3862], ["C", "4e", 0.3113, 0.1644, 0.7387], ["C", "4e", 0.3861, 0.1739, 0.0588], ["O", "4e", 0.0967, 0.0973, 0.5492], ["Cl", "4e", 0.1633, 0.7231, 0.1563], ["Cl", "4e", 0.2848, 0.0032, 0.3689]], "relaxed_in": "r²SCAN+rVV10", "starting_structure": "a measured one from the Crystallography Open Database"}, "ground_state": {"method": "r²SCAN+rVV10", "program": "our DFT code", "energy_above_hull_meV_per_atom": 16, "magnetic_order": "none"}, "notes_on_the_results": {"notes": ["The basins leave out 3% of the cell, where the density is under 0.001 electrons per bohr³.", "The remaining notes are on the crystal's structure and ground state.", "Its volume ends 6% smaller than in the measured structure from which it began. The calculation leaves out thermal and zero-point expansion."]}, "run_times": {"this_property": ["Our DFT code, r²SCAN+rVV10 single point with Bader charges (68 atoms, 48 k-points): 49 s on 16 vCPUs (AMD EPYC)."]}}